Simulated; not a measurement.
{"formula": "Mg2TaN3", "space_group": "C2/m", "property": "point defect", "of": {"defect": "Ta vacancy"}, "method": {"name": "HSE06 supercell at one k-point, with the atoms held where r²SCAN left them after a search in PBEsol, and corrected for its size", "program": "VASP 6.6.1, with our DFT code for the band gap and the permittivities, and pydefect 0.10.1 for the correction", "known_error": "This sort of defect wasn't checked systematically, but donors' levels deeper than 0.1 eV were 0.3 eV from measured ones on average, and anion vacancies' 0.5 eV."}, "notes": ["Charges from +1 to −5 were calculated, in a supercell of 96 atoms whose images lie 10.7 Å apart. There, at one mean-value k-point, away from Γ, VASP relaxed 41 defect structures with PBEsol, and then, with r²SCAN, the best at each charge that the defect held. A relaxation stops, often at its first step in the second functional, once it is predicted to gain under 4 meV more in the first or 8 meV in the second, and that gain is counted. One that runs out of steps may have up to 50 meV left. The size correction (after Kumagai and Oba) uses a static permittivity of 22 to 81 by axis.", "Only the nearest neighbours are listed, so longer bonds may be left out.", "The remaining notes are on the crystal's structure and ground state.", "The gap in r²SCAN is typically 20 to 30% too narrow, by our tests."], "caution": "Some of these results are doubtful; see the notes after them.", "values": {"host_band_gap_eV": 2.13, "stable_charges": null, "transition_levels": [{"charges": "+1/-5", "above_valence_band_eV": null, "below_conduction_band_eV": null}]}, "structure": {"cell": {"a": 5.35, "b": 9.251, "c": 5.351, "beta": 109.64}, "sites": [["Mg", "2a", 0, 0, 0], ["Mg", "2d", 0, 0.5, 0.5], ["Mg", "4g", 0, 0.3372, 0], ["Ta", "4h", 0, 0.168, 0.5], ["N", "4i", 0.2308, 0, 0.7377], ["N", "8j", 0.2479, 0.1743, 0.2672]], "relaxed_in": "r²SCAN", "starting_structure": "a guess, made by putting other elements into another crystal's structure, and relaxing or resizing it with learned potentials"}, "ground_state": {"method": "r²SCAN", "program": "our DFT code", "energy_above_hull_meV_per_atom": 0, "magnetic_order": "none"}, "notes_on_the_results": {"notes": ["VASP then ran HSE06 on eight of the defect's structures and on the perfect cell, with the atoms held. Those are the states that were stable in r²SCAN or might become so, and the hybrid hasn't tested any other charge. The valence-band top is the perfect cell's highest level, moved by r²SCAN's step from its k-point to the true top, and the gap of 2.1 eV is HSE06's by our DFT code. These values leave out spin–orbit coupling, which narrows the ground state's gap by 0.03 eV.", "As the Fermi level rises through the gap, the defect's charge seems to go from +1 to −5. (+1/−5) isn't settled: at a charge of −3, a further hole may well be held like the one before it, but this method can't show by how much. The charge of +1 may not be stable at all, since the state at a charge of −3 may lie lower.", "Counting from the valence-band top, the study from r²SCAN's energies, in the same gap, has (+1/−5) unsettled at 1.00 eV. Not all of that study's levels are settled.", "At a charge of −5, its 6 nearest N (at first 2.09 to 2.12 Å away) move about 0.2 Å outwards. At a charge of +1, one N atom nearby moves 1.8 Å, and then has 2 N at 1.34 Å.", "At a charge of +1, HSE06 leaves a force of 0.9 eV/Å, net of any in the perfect cell, on an atom, so that state might gain up to some tenths of an eV by relaxing.", "At a charge of −3 or above, the vacancy's holes can bond the anions around it in many ways. So further starting structures brought those anions together, or moved one towards the empty site. The most promising new structures, if any, were also relaxed in r²SCAN, and count where it finds them clearly lower. A still lower one isn't ruled out. At a charge of −5 the correction for the cell's size is 1.9 eV. It takes the charge as a point, and hasn't been tested here at so high a charge, so what rests on that state is less sure than usual.", "These further numbers aren't settled. By HSE06's own states, at +1, 0, −1, −2, −3, −4 and −5, (−3/−4) lies 0.71 eV inside the valence band, and (+1/−5) lies 1.05 eV above the valence-band top.", "The study in r²SCAN has these doubts, which the hybrid hasn't tested. With the Fermi level at the conduction-band bottom, Mg on Ta's site and a distant vacancy of Mg together cost 1.4 eV less, so there this vacancy may turn into such a pair."]}, "run_times": {"this_property": ["Our DFT code, r²SCAN single point (12 atoms, 84 k-points): 6 s on 4 vCPUs (AMD EPYC).", "Our DFT code, HSE06 single point with band energies (12 atoms, 84 k-points, bands at 2 k-points): 51 s on 16 vCPUs (AMD EPYC).", "Our DFT code, r²SCAN single point with band energies (12 atoms, 180 k-points, bands at 4 k-points): 6 s on 4 vCPUs (AMD EPYC).", "Our DFT code, r²SCAN DFPT Γ-point phonons, permittivity and Born charges with their ground state (12 atoms, 5×5×5 k-mesh, further k-points of its own for the field's response): 26 s on 16 vCPUs (AMD EPYC).", "pydefect, finite-size charge corrections, 60 runs: 2 to 5 s each on 4 vCPUs, summing to 2.7 min.", "Its runs, timed or not, include those on the perfect crystal, and the semilocal search for the defect's structures."]}}